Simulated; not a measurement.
{"formula": "PdPtIn", "space_group": "C2/m", "property": "relaxed structure and formation energy", "method": {"name": "r²SCAN", "program": "our DFT code", "known_error": "On alloys and other crystals with few anions or none in our tests, it missed measured formation enthalpies by 0.05 eV per atom and volumes by 1.5% on average. Its competing phases and elements may have used any of our builds. Put on one zero, their energies agreed within 0.13 meV per atom in nine of ten, but about one magnetic run in fifty ended in another state."}, "notes": ["The values with spin–orbit coupling rest on a further run, with no atom moved. All the others leave it out. In our tests on six compounds, our DFT code and VASP differed by 0.01 eV per atom on average in the coupling's effect on the formation energy.", "The hull is built from a list of measured and predicted phases of these elements, in the same method. Most of those were relaxed by a learned potential and then loosely by DFT, which in a few left the potential's cell as it was.", "In our tests the cohesive energies of 22 transition metals missed by 0.4 eV per atom on average, and a compound carries its elements' errors in proportion.", "The states at the Fermi level are averaged over about 0.1 eV.", "A label such as Pt1 counts that element's sites, in the structure's order.", "The formation energy is relative to fcc Pd (ferromagnetic in r²SCAN, unlike the real metal; the moments lower that metal by about 10 meV per Pd atom), fcc Pt and tetragonal In.", "Our list of phases has no other structure of this formula, so none was compared."], "structure": {"cell": {"a": 8.756, "b": 4.131, "c": 5.67, "beta": 103.78}, "sites": [["Pd", "4i", 0.3281, 0, 0.1845], ["Pt", "2a", 0, 0, 0], ["Pt", "2c", 0, 0, 0.5], ["In", "4i", 0.346, 0, 0.6973]], "relaxed_in": "r²SCAN", "before_relaxation": {"source": "a calculated one from the Alexandria database", "space_group": "C2/m", "cell": {"a": 8.057, "b": 4.485, "c": 5.677, "beta": 92.67}, "sites": [["Pd", "4i", 0.3325, 0, 0.2103], ["Pt", "2a", 0, 0, 0], ["Pt", "2c", 0, 0, 0.5], ["In", "4i", 0.337, 0, 0.7137]]}}, "values": {"formation_energy_eV_per_atom": -0.524, "energy_above_hull_meV_per_atom": 23, "cohesive_energy_eV_per_atom": 4.58, "band_gap_eV": 0.0, "states_at_fermi_level_per_eV_per_atom": 0.29, "unenhanced_sommerfeld_coefficient_mJ_per_K2_per_mol_of_atoms": 0.69, "density_g_per_cm3": 13.88, "volume_Å3_per_atom": 16.6, "magnetic_order": "none", "formation_energy_with_spin_orbit_eV_per_atom": -0.5, "band_gap_with_spin_orbit_eV": 0.0, "states_at_fermi_level_with_spin_orbit_per_eV_per_atom": 0.31, "dimensions_of_bonding": 3, "is_polar": false, "nearest_neighbours_Å": {"Pd–In": 2.74, "Pd–Pt": 2.81, "Pt–Pt": 2.83}, "neighbours": {"Pd": "5 In at 2.74 to 2.87 Å, 5 Pt (1 at 2.81, 2 at 2.89 and 2 at 2.91 Å) and 2 Pd at 3.02 Å [cuboctahedron]", "Pt1": "6 Pd (2 at 2.81 and 4 at 2.89 Å), 4 In at 2.82 Å and 2 Pt at 2.83 Å [cuboctahedron]", "Pt2": "2 Pt at 2.83 Å, 6 In (4 at 2.84 and 2 at 2.97 Å) and 4 Pd at 2.91 Å [cuboctahedron]", "In": "5 Pd at 2.74 to 2.87 Å, 5 Pt (2 at 2.82, 2 at 2.84 and 1 at 2.97 Å) and 2 In at 3.21 Å [cuboctahedron]"}, "lowest_mixture_of_other_formulas": [{"formula": "Pt3In2", "space_group": "P6_3/mmc", "share_of_atoms": 0.556, "formation_energy_eV_per_atom": -0.583, "structure_is_from": "the Materials Project"}, {"formula": "Pd3In", "space_group": "I4/mmm", "share_of_atoms": 0.444, "formation_energy_eV_per_atom": -0.503, "structure_is_from": "the Materials Project"}], "energy_above_that_mixture_meV_per_atom": 23}, "notes_on_the_results": {"notes": ["DFT reaches this structure both by itself and after a learned potential has taken the relaxation's first steps. No distortion of lower symmetry was looked for, except any that an order of spins or orbitals brings, so the crystal may be unstable against one.", "No lower state came from starting with parallel spins."]}, "run_times": {"relaxation_and_ground_state": ["The learned potential PET-MAD, first guess at the structure, which DFT may not use (6 atoms): 10 s on 4 vCPUs (AMD EPYC).", "Our DFT code, r²SCAN single point, 6 runs (6 atoms): from 8 s (90 k-points, spin-polarised) to 23 s (972 k-points) on 4 vCPUs (AMD EPYC), summing to 80 s.", "Our DFT code, r²SCAN relaxation, 4 runs (6 atoms): from 9 s (450 k-points, 4 steps) to 14 s (972 k-points, 4 steps) on 16 vCPUs (AMD EPYC), summing to 47 s.", "Our DFT code, r²SCAN relaxation (6 atoms, 144 k-points, 4 steps): 10 s on 4 vCPUs (AMD EPYC).", "Our DFT code, r²SCAN single point with band energies (6 atoms, 480 k-points, bands at 596 k-points): 12 s on 16 vCPUs (AMD EPYC).", "Our DFT code, r²SCAN single point with density of states (6 atoms, 196 k-points, 1,568-point k-mesh for the density of states): 8 s on 16 vCPUs (AMD EPYC).", "Our DFT code, r²SCAN+SOC single point with density of states (6 atoms, 196 k-points, 1,568-point k-mesh for the density of states): 22 s on 16 vCPUs (AMD EPYC).", "Together these used 30 vCPU-minutes."]}}